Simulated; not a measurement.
{"formula": "Hf5Ir3", "space_group": "P6_3/mcm", "property": "Mössbauer parameters", "of": {"nucleus": "193Ir"}, "method": {"name": "r²SCAN", "program": "dft", "known_error": "These runs use's own PAW data, which differ from the ground state's."}, "notes": ["Spin–orbit coupling is left out, which can move the gradients at and beside Hf and Ir. In our tests it moved some heavy elements' by next to nothing, and Bi's in Bi₂Se₃ by over half.", "The remaining notes are on the crystal's structure and ground state.", "A real form can lie above another if it is made at high pressure or temperature. DFT can also misrank two forms, as r²SCAN puts rutile above anatase, and hcp Co above bcc."], "caution": "The crystal's structure or ground state is in some doubt; see the notes after the results.", "values": {"sites": {"Ir": {"isomer_shift_mm_per_s": 2.02, "quadrupole_splitting_mm_per_s": -0.79, "Vzz_1e21_V_per_m2": -4.76, "asymmetry": 0.68, "Vzz_axis": "at right angles to c (towards a neighbouring Hf)"}}}, "structure": {"cell": {"a": 7.943, "c": 5.5}, "sites": [["Hf", "4d", "1/3", "2/3", 0], ["Hf", "6g", 0.241, 0, 0.25], ["Ir", "6g", 0.5999, 0, 0.25]], "relaxed_in": "r²SCAN", "starting_structure": "a calculated one from the Materials Project"}, "ground_state": {"method": "r²SCAN", "program": "dft", "energy_above_hull_meV_per_atom": 18, "magnetic_order": "none"}, "notes_on_the_results": {"notes": ["The parameters are for atoms at rest. Velocities are for the γ ray of 73 keV. The splitting has the sign of eQVzz, for the ground level's tabulated quadrupole moment Q of +751 mb (Stone, IAEA, INDC(NDS)-0833, 2021).", "By Löwdin's projections in the DFT code, Ir's d orbitals hold 7.96 electrons, and dxy + dx²−y² − (dxz + dyz)/2 − dz² is +0.01, with z along the axis of Vzz. These counts move charge from anions to cations, so they compare only between sites with like neighbours, and to about 0.03 electron. A positive imbalance makes Vzz more positive, but uneven p orbitals, which aren't counted, often outweigh it.", "The isomer shift is against Ir metal, from the density at the nucleus by a straight line that is fitted to the measured shifts of 7 sites. So few sites make the known error itself unsure, and five of them are complex ions, which we calculated in salts of our own choice.", "The remaining notes are on the crystal's structure and ground state.", "Another structure of this formula, one from the Materials Project in space group P6_122, lies 15 meV per atom below the crystal."]}, "run_times": {"this_property": ["r²SCAN single point with electric field gradients (16 atoms, 768 k-points): 2.6 min on 4 vCPUs (Intel Xeon).", "r²SCAN single point with electric field gradients on a coarser k-mesh as a check (16 atoms, 441 k-points): 2.6 min on 4 vCPUs (Intel Xeon).", "r²SCAN single point (16 atoms, 441 k-points): 76 s on 4 vCPUs (AMD EPYC).", "Together these used 26 vCPU-minutes."]}}